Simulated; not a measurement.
{"formula": "LaAcNb2O8", "space_group": "I-4", "property": "relaxed structure and formation energy", "method": {"name": "r²SCAN", "program": "dft", "known_error": "On oxides and halides in our tests, it missed measured formation enthalpies by 0.07 eV per atom and volumes by 1% on average."}, "notes": ["A learned potential took the relaxation's first steps, and DFT finished it. No distortion of lower symmetry was looked for, except any that an order of spins or orbitals brings, so the crystal may be unstable against one.", "The values with spin–orbit coupling rest on a further run, with no atom moved. All the others leave it out.", "The hull is built from a list of measured and predicted phases of these elements, in the same method. Most of those were relaxed by a learned potential and then loosely by DFT, which in a few left the potential's cell as it was.", "In our tests the cohesive energies of 22 transition metals missed by 0.4 eV per atom on average, and a compound carries its elements' errors in proportion.", "A label such as Nb1 counts that element's sites, in the structure's order.", "The formation energy is relative to double hcp La, fcc Ac, bcc Nb and O₂ molecules.", "Our list of phases has no other structure of this formula, so none was compared.", "Actinium has no stable isotope, so this crystal is radioactive.", "In a wide-gap oxide of Ti, V, Nb, Ta, Mo or W, the gap in r²SCAN is typically 0 to 15% below the measured edge of absorption, by our tests."], "structure": {"cell": {"a": 5.464, "c": 11.836}, "sites": [["La", "2a", 0, 0, 0], ["Ac", "2c", 0, 0.5, 0.25], ["Nb", "2b", 0, 0, 0.5], ["Nb", "2d", 0, 0.5, 0.75], ["O", "8g", 0.1502, 0.2563, 0.836], ["O", "8g", 0.1605, 0.7587, 0.4168]], "relaxed_in": "r²SCAN", "before_relaxation": {"source": "a calculated one from the Alexandria database", "space_group": "I-4", "cell": {"a": 5.504, "c": 11.955}, "sites": [["La", "2a", 0, 0, 0], ["Ac", "2c", 0, 0.5, 0.25], ["Nb", "2b", 0, 0, 0.5], ["Nb", "2d", 0, 0.5, 0.75], ["O", "8g", 0.1503, 0.2532, 0.836], ["O", "8g", 0.1605, 0.7554, 0.4168]]}}, "values": {"formation_energy_eV_per_atom": -3.42, "energy_above_hull_meV_per_atom": 5, "cohesive_energy_eV_per_atom": 7.01, "band_gap_eV": 4.75, "gap_is_direct": false, "least_direct_gap_eV": 4.77, "density_g_per_cm3": 6.39, "volume_Å3_per_atom": 14.73, "magnetic_order": "none", "formation_energy_with_spin_orbit_eV_per_atom": -3.419, "band_gap_with_spin_orbit_eV": 4.68, "least_direct_gap_with_spin_orbit_eV": 4.76, "dimensions_of_bonding": 3, "is_polar": false, "nearest_neighbours_Å": {"Nb–O": 1.86, "La–O": 2.53, "Ac–O": 2.58}, "neighbours": {"La": "8 O at 2.53 Å [LaO₈ triangular dodecahedron]", "Ac": "8 O at 2.58 Å [AcO₈ triangular dodecahedron]", "Nb1": "4 O at 1.86 Å [NbO₄ tetrahedron, angles 106 to 116°]", "Nb2": "4 O at 1.87 Å [NbO₄ tetrahedron, angles 107 to 114°]", "O1": "1 Nb at 1.87 Å, 1 La at 2.53 Å and 1 Ac at 2.58 Å", "O2": "1 Nb at 1.86 Å, 1 La at 2.53 Å and 1 Ac at 2.58 Å"}, "shortest_distances_of_other_pairs_Å": {"La–Nb": 3.86, "Ac–Nb": 3.86}, "lowest_mixture_of_other_formulas": [{"formula": "AcNbO4", "space_group": "I4_1/a", "share_of_atoms": 0.5, "formation_energy_eV_per_atom": -3.424, "structure_is_by_analogy": true}, {"formula": "LaNbO4", "space_group": "C2/c", "share_of_atoms": 0.5, "formation_energy_eV_per_atom": -3.424, "structure_is_from": "the Materials Project"}], "energy_above_that_mixture_meV_per_atom": 5}, "notes_on_the_results": {"notes": ["Through its 8 O, La shares edges with 4 Ac, and corners with 8 Nb. Through its 8 O, Ac shares edges with 4 La, and corners with 8 Nb. Through its 4 O, each Nb shares corners with 4 La and 4 Ac.", "No moments survive from a start with parallel spins.", "The band gap is indirect, from a point near k = (0.04, 0.6, 0) to the zone-boundary point k = (0, 0, 1). The least direct gap lies at the zone-boundary point k = (0, 0, 1). Here k is in the reciprocal axes of the conventional cell."]}, "run_times": {"relaxation_and_ground_state": ["The learned potential PET-MAD, first guess at the structure, which DFT may not use (12 atoms): 13 s on 4 vCPUs (AMD EPYC).", "r²SCAN single point, 3 runs (12 atoms): from 10 s (32 k-points) to 59 s (75 k-points, spin-polarised) on 4 vCPUs (Intel Xeon), summing to 1.7 min.", "r²SCAN relaxation (12 atoms, 75 k-points, 6 steps): 74 s on 4 vCPUs (Intel Xeon).", "r²SCAN single point with band energies, 3 runs (12 atoms, 75 k-points): from 26 s (bands at 29 k-points) to 38 s (bands at 50 k-points) on 4 vCPUs (Intel Xeon), summing to 91 s.", "r²SCAN+SOC single point with band energies (12 atoms, 32 k-points, bands at 8 k-points): 78 s on 4 vCPUs (Intel Xeon).", "Together these used 24 vCPU-minutes."]}}